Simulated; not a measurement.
{"formula": "Tl3BiSb2Te6", "space_group": "C2/m", "property": "Mössbauer parameters", "of": {"nucleus": "121Sb"}, "method": {"name": "r²SCAN+rVV10", "program": "dft", "known_error": "These runs use's own PAW data, which differ from the ground state's."}, "notes": ["The parameters are for atoms at rest. Velocities are for the γ ray of 37.13 keV. The coupling is eQVzz, for the ground level's tabulated quadrupole moment Q of −543 mb (Stone, IAEA, INDC(NDS)-0833, 2021).", "Spin–orbit coupling is left out, which can move the gradients at and beside Tl, Bi, Sb and Te. In our tests it moved some heavy elements' by next to nothing, and Bi's in Bi₂Se₃ by over half.", "The remaining notes are on the crystal's structure and ground state.", "The ground state's two gaps alone don't show whether spin–orbit coupling has inverted the bands.", "Without spin–orbit coupling, the gap in r²SCAN+rVV10 of a compound of Pb, Bi or Po can be far wider than the real one, as it is in PbTe and Bi₂Te₃.", "With spin–orbit coupling a gap in r²SCAN+rVV10 is usually too narrow, unless the bands are inverted, so it needn't be nearer the real one than the gap without."], "values": {"sites": {"Sb": {"isomer_shift_mm_per_s": -6.73, "quadrupole_coupling_mm_per_s": 0.31, "Vzz_1e21_V_per_m2": -0.71, "asymmetry": 0.09, "Vzz_axis": "at 53° to its shortest bond (to Te)"}}}, "structure": {"cell": {"a": 7.736, "b": 13.395, "c": 8.231, "beta": 108.23}, "sites": [["Tl", "2a", 0, 0, 0], ["Tl", "4g", 0, 0.3366, 0], ["Bi", "2d", 0, 0.5, 0.5], ["Sb", "4h", 0, 0.1671, 0.5], ["Te", "4i", 0.2342, 0, 0.7206], ["Te", "8j", 0.244, 0.3305, 0.7233]], "relaxed_in": "r²SCAN+rVV10", "starting_structure": "a calculated one from the Alexandria database"}, "ground_state": {"method": "r²SCAN+rVV10", "program": "dft", "energy_above_hull_meV_per_atom": 1, "magnetic_order": "none"}, "notes_on_the_results": {"notes": ["By Löwdin's projections in the DFT code, Sb's valence shell holds 1.95 s and 2.68 p electrons, of which the p orbital along the axis of Vzz holds 0.89 electrons, and the two across it 0.90 each on average. These counts move charge from anions to cations, so they compare only between sites with like neighbours, and to about 0.03 electron. In our tests an imbalance of under 0.2 electron followed the gradient poorly. In a few test crystals an s electron was worth about −19 mm/s of shift, and a p electron +1.", "The isomer shift is against InSb, from the density at the nucleus by a straight line that is fitted to the measured shifts of 16 sites. How well it ranks similar crystals hasn't been tested."]}, "run_times": {"this_property": ["r²SCAN+rVV10 single point with electric field gradients (12 atoms, 480 k-points): 33 s on 16 vCPUs (Intel Xeon).", "r²SCAN+rVV10 single point with electric field gradients on a coarser k-mesh as a check (12 atoms, 240 k-points): 78 s on 4 vCPUs (Intel Xeon).", "r²SCAN+rVV10 single point (12 atoms, 100 k-points): 14 s on 16 vCPUs (AMD EPYC).", "Together these used 18 vCPU-minutes."]}}